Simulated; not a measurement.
{"formula": "La2P4O13", "space_group": "C2/c", "property": "orbital make-up of the electronic states", "method": {"name": "r²SCAN, with Löwdin's projections of the states", "program": "our DFT code", "known_error": "In our tests on 61 crystals, our DFT code and VASP agreed within 0.05 eV on a centre and 1 point on a share nine times in ten, but another choice of orbitals often changes a share by 10 to 60% of itself, and typically moves a centre by 0.1 eV, or by 0.3 for an early metal's d and 0.7 for a metal's p."}, "notes": ["Our DFT code projects the states on free atoms' orbitals, made orthogonal by Löwdin's method, and our own script averages over energy, so counts and shares are approximate.", "A shell's centre is the mean energy of the middle 80% of its filled states, over all its element's atoms, and its marks are the means around their 10% and 90% points. Its count includes its share of the bonds, so a formally empty shell has one too.", "What a shell has below the lowest energy that is counted, as in the 2s bands of N, O and F, is left out, so its count can be short.", "Energies are from the valence-band top, and states are counted down to −12 eV. A shell may have gaps between its marks, so its centre is a mean and needn't be a level. Weight in a distant band can pull a mark far out, and the centre too.", "The shares of the highest filled and the lowest empty state are means over any states that are degenerate with them. Those within 0.3 eV can differ, since a flatter band nearby can outweigh that state.", "The rest of the states lies in shells that aren't named, such as most elements' outer s, or in no orbital, as between the atoms. Most metals' empty p shells aren't projected on, so their neighbours' counts and shares take in part of that weight.", "The d shell of La is wide enough to take in part of the neighbours' states, so its weight in the filled states can be too high.", "The f shell of La is empty in the free atom, so its count is mixed in from other states, and its weight in the filled states depends much on the projection.", "r²SCAN puts the empty f levels of La too low, so their share of the lowest empty states can be too high.", "The remaining notes are on the crystal's structure and ground state.", "The gap in r²SCAN is typically 20 to 30% too narrow, by our tests."], "caution": "The crystal's structure or ground state is in some doubt; see the notes after the results.", "values": {"filled_shells": {"La 5d": {"electrons_per_atom": 1.0, "centre_eV": -3.41, "lower_mark_eV": -5.9, "upper_mark_eV": -1.1}, "La 4f": {"electrons_per_atom": 0.2, "centre_eV": -2.23, "lower_mark_eV": -5.4, "upper_mark_eV": -0.5}, "P 3p": {"electrons_per_atom": 1.1, "centre_eV": -5.48, "lower_mark_eV": -9.9, "upper_mark_eV": -2.3}, "O 2p": {"electrons_per_atom": 4.9, "centre_eV": -2.77, "lower_mark_eV": -6.5, "upper_mark_eV": -0.6}}, "shares_within_0.3_eV_of_the_valence_band_top_percent": {"O 2p": 96, "La 5d": 1, "La 4f": 1, "the rest": 1}, "shares_within_0.3_eV_of_the_conduction_band_bottom_percent": {"La 4f": 96, "La 5d": 2, "O 2p": 1, "the rest": 1}, "shares_of_the_highest_filled_state_percent": {"O 2p": 96, "La 5d": 2, "the rest": 1}, "shares_of_the_lowest_empty_state_percent": {"La 4f": 93, "La 5d": 5, "the rest": 2}}, "structure": {"cell": {"a": 12.155, "b": 7.043, "c": 13.385, "beta": 105.49}, "sites": [["La", "8f", 0.1875, 0.0049, 0.0512], ["P", "8f", 0.0073, 0.3444, 0.8617], ["P", "8f", 0.2329, 0.487, 0.6591], ["O", "4e", 0, 0.7449, 0.25], ["O", "8f", 0.0008, 0.1784, 0.5685], ["O", "8f", 0.1003, 0.4778, 0.6573], ["O", "8f", 0.1073, 0.4726, 0.8947], ["O", "8f", 0.2001, 0.0088, 0.2296], ["O", "8f", 0.2421, 0.1804, 0.4034], ["O", "8f", 0.2449, 0.3356, 0.0977]], "relaxed_in": "r²SCAN", "starting_structure": "a calculated one from the Alexandria database"}, "ground_state": {"method": "r²SCAN", "program": "our DFT code", "energy_above_hull_meV_per_atom": 10, "magnetic_order": "none"}, "notes_on_the_results": {"notes": ["The remaining notes are on the crystal's structure and ground state.", "Learned potentials relaxed some other structures of this formula and put them higher, and DFT didn't calculate them, so one may still be lower."]}, "run_times": {"this_property": ["Our DFT code, r²SCAN single point with density of states (38 atoms, 48 k-points, 405-point k-mesh for the density of states): 1.7 min on 16 vCPUs (AMD EPYC)."]}}